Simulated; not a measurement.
{"formula": "ZrNbCu2Si4", "space_group": "P4mm", "property": "Bader charges", "method": {"name": "r²SCAN, with Bader's analysis of the density", "program": "our DFT code", "known_error": "In our tests on over 100 crystals, our DFT code's and VASP's mean charges of an element differed by 0.01 e in the median, and by about 0.3 e at most, in perchlorates, where our DFT code's match a calculation with all the electrons."}, "notes": ["Sites are numbered by element in the order of the structure's list, and are given only where an element's atoms differ by 0.05 e or more.", "A Bader charge is not an oxidation state: in a salt it's usually smaller, and in an alloy it also counts how the atoms share the space.", "Our own script averages the atoms' charges, and gives any maximum of the density on a bond between two like atoms of a non-metal or metalloid to those atoms.", "Electrons between the atoms, as in an electride, count as an atom's unless the density has a maximum there."], "values": {"mean_charges_e": {"Zr": 1.46, "Nb": 1.02, "Cu": -0.24, "Si": -0.5}, "charges_of_unlike_sites_e": {"Si1": -0.43, "Si2": -0.64, "Si3": -0.46}, "mean_basin_volumes_Å3": {"Zr": 13.5, "Nb": 14.1, "Cu": 12.0, "Si": 16.4}}, "structure": {"cell": {"a": 3.624, "c": 8.951}, "sites": [["Zr", "1a", 0, 0, 0], ["Nb", "1b", 0.5, 0.5, 0.4623], ["Cu", "2c", 0.5, 0, 0.7258], ["Si", "1a", 0, 0, 0.5509], ["Si", "1b", 0.5, 0.5, 0.8991], ["Si", "2c", 0.5, 0, 0.2392]], "relaxed_in": "r²SCAN", "starting_structure": "a calculated one from the Open Quantum Materials Database"}, "ground_state": {"method": "r²SCAN", "program": "our DFT code", "energy_above_hull_meV_per_atom": 19, "magnetic_order": "none"}, "run_times": {"this_property": ["Our DFT code, r²SCAN single point with Bader charges (8 atoms, 726 k-points): 28 s on 4 vCPUs (AMD EPYC)."]}}